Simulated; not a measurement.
{"material": "P6₃/mmc Os(0001) on Pnma GeSe(100)", "family": "metals on semiconductors and insulators", "design": {"substrate": "GeSe", "film": "Os", "fit": 1}, "method": "One abrupt interface between two stoichiometric slabs in vacuum, at 0 K, with the film strained to the substrate. Indices are on the axes of each space group's standard setting. Each crystal was relaxed beforehand in r²SCAN+rVV10 in VASP. The learned potential PET-MAD ranked its faces and endings, and with D3 chose the arrangement, and but for magnetic metals and some other magnets set the film's thinning and inner displacements and each slab's far face, which DFT holds as they are. r²SCAN+rVV10 in our DFT code (PAW, 480 eV, dipole correction) relaxed up to 6 Å on each side of the interface, and the same atoms of each slab alone, for up to three pairs of endings. The values are those of the pair with the highest work of separation less the cost of its two cuts, which is the potential's less what the bare slabs gain in DFT. Band edges are those of the unstrained bulk crystals in HSE06, plus any spin–orbit shift from r²SCAN in VASP, lined up by the atoms' potentials in each slab's middle, and followed to the interface along any field there.", "check_against_measurements": {"summary": "The barriers were compared with published measurements on 249 pairs, whatever face was measured and with a pair's two barriers related by its measured gap, and were 0.45 eV off for electrons and 0.53 for holes (root mean square), with the largest misses on wide gaps. Their differences between two substrates under one metal beat predicting none, though for electrons only narrowly without the gaps of over 5 eV, but those between two metals on one substrate didn't: they were 0.44 eV off against 0.38, though 70% of those measured at 0.2 eV or more had the right sign. The works were compared with those of 62 pairs, mostly from liquid drops on ceramics or glass and then raised by 28% (the median by which the solid metals' calculated surface energies exceed their liquids' measured surface tensions), and were 0.76 J/m² too high on average, most of all on nitrides, SiC and diamond, and their differences were worse than predicting none (1.04 against 0.54 J/m²). The dipole is unchecked. Where two metals' barriers were calculated to differ by 0.65 eV or more, the measured difference was typically a third of that, so a ranking of metals is the calculation's, and may not hold in real contacts. The 25 electron barriers that were calculated at 0.6 eV or less, with 1.5 eV or more for holes, were 0.5 eV too low on average. About a fifth of the library was added after this comparison: most of its magnets, ordered alloys and semimetals, every crystal of over 24 atoms, and those with Pr, Nd or a noble gas. Eleven electron barriers with those metals, seven of them Cr's, were then 0.77 eV off, or 0.43 without Cr on BN, which was 2.2 eV too low. Three more were stopped unfinished.", "properties": {"electron barrier": {"bar": "missed, with an error in a change of substrate of 0.63 eV, against a bar of 0.40 and 1.31 for predicting no change", "least_change_taken_as_resolved": "0.65 eV"}, "hole barrier": {"bar": "missed, with an error in a change of substrate of 0.80 eV, against a bar of 0.40 and 1.71 for predicting no change", "least_change_taken_as_resolved": "0.8 eV"}}, "failed": {"a barrier's change between two metals on one substrate": "an error of 0.44 eV, against a bar of 0.40 and 0.38 for predicting no change", "work of separation": "an error in a change of 1.04 J/m², against a bar of 0.45 and 0.54 for predicting no change"}}, "known_limit": "Against measurements of liquid metals on crystals with a gap, this method's works of separation did worse than predicting no change. They are those of ideal, clean faces, and can be many times the measured ones, above all on diamond, SiC and nitrides.", "warnings": ["Nothing tests how far the two crystals would react in time, or whether this interface could be grown. Other faces, endings or oxygen contents can give very different values."], "caution": "Some of these results are doubtful; see the notes after them.", "substrate": {"formula": "GeSe", "space_group": "Pnma", "lattice_lengths_A": [10.904, 3.785, 4.571], "face": "(100)", "cells_in_the_ending": 1, "outer_planes_before_relaxing": "GeSe, GeSe at 2.6 Å", "on_the_relaxed_bare_face": "each element's outermost atom lies at a depth of 0.0 Å for Ge and 0.2 Å for Se", "hse06_gap_eV": 1.33, "r2scan_rvv10_gap_without_spin_orbit_coupling_eV": 1.04, "spin_orbit_coupling_included": true, "bare_ionisation_energy_eV": 4.96, "bare_electron_affinity_eV": 3.63}, "film": {"formula": "Os", "space_group": "P6_3/mmc", "lattice_lengths_A": [2.728, 2.728, 4.315], "face": "(0001)", "cells_in_the_ending": 1, "outer_planes_before_relaxing": "Os, Os at 2.2 Å", "note": "The lattice lengths are the unstrained crystal's, and the bare levels the strained film's.", "bare_work_function_eV": 5.44}, "fit": "8 cells of Os(0001) on 3 of GeSe(100), with [1-100] along [001], in 51.9 Å² and 108 atoms; the film is strained by +4.0% and −3.3% in the plane and +0.1% along its normal", "values": {"electron_barrier_eV": 0.47, "hole_barrier_eV": 0.86, "work_of_separation_J_per_m2": 1.92, "shortest_distance_across_A": 2.46, "interface_dipole_eV": 1.34}, "standard_errors": {}, "definitions": {"electron_barrier_eV": "The substrate's conduction edge less the Fermi level.", "hole_barrier_eV": "The Fermi level less the substrate's valence edge.", "work_of_separation_J_per_m2": "The energy to part the interface into two relaxed slabs, with the film still strained.", "shortest_distance_across_A": "The shortest distance between an atom of the substrate and one of the film.", "interface_dipole_eV": "How far joining raises the film's levels against the substrate's, from where a common vacuum level puts them."}, "search": ["the learned potential PET-MAD, with D3's dispersion, relaxed 32 placings, and has a work of separation of 1.87 J/m² for this one", "GeSe ends, before relaxing and in one cell of its face, in GeSe, GeSe at 2.6 Å", "Os ends, before relaxing and in one cell of its face, in Os, Os at 2.2 Å"], "other_endings": [], "bonding": "shortest distance across 2.46 Å (Os–Ge, the film's atom first); contacts within 1.17 times their covalent radii and 0.7 Å of both atoms' shortest: Os–Ge 9.6 per nm² at 2.46–2.62 Å, Os–Se 9.6 per nm² at 2.50–2.68 Å", "structure": {"cell_A": [[0.0, 4.571, 0.0], [-11.356, 0.0, 0.0], [0.0, 0.0, 51.2]], "symbols": "Ge Se Se Ge Ge Se Se Ge Ge Se Se Ge Ge Se Se Ge Ge Se Se Ge Ge Se Se Ge Ge Se Se Ge Ge Se Se Ge Ge Se Se Ge Ge Se Se Ge Ge Se Se Ge Ge Se Se Ge Ge Se Se Ge Ge Se Se Ge Ge Se Se Ge Os Os Os Os Os Os Os Os Os Os Os Os Os Os Os Os Os Os Os Os Os Os Os Os Os Os Os Os Os Os Os Os Os Os Os Os Os Os Os Os Os Os Os Os Os Os Os Os", "substrate_atoms": 60, "positions_from_the_learned_potential_A": [[-4.74, 2.82, 6.74], [-6.63, 4.54, 6.95], [-4.73, 2.26, 9.21], [-6.63, 0.55, 9.43], [-4.73, 4.04, 12.25], [-6.62, 2.34, 12.52], [-4.73, 0.05, 14.75], [-6.62, 1.75, 15.02], [-4.73, 2.82, 17.71], [-6.62, 4.52, 17.97], [-4.73, 2.23, 20.2], [-6.62, 0.53, 20.47], [-4.73, 4.04, 23.16], [-6.62, 2.34, 23.43], [-4.73, 0.05, 25.65], [-6.62, 1.75, 25.92], [-4.79, 3.14, 28.41], [-6.67, 0.16, 28.99], [-4.52, 2.34, 31.1], [-6.34, 0.79, 31.69], [-0.95, 2.82, 6.74], [-2.84, 4.54, 6.95], [-0.95, 2.26, 9.21], [-2.84, 0.55, 9.43], [-0.95, 4.04, 12.25], [-2.84, 2.34, 12.52], [-0.95, 0.05, 14.75], [-2.84, 1.75, 15.02], [-0.95, 2.82, 17.71], [-2.84, 4.52, 17.97], [-0.95, 2.23, 20.2], [-2.84, 0.53, 20.47], [-0.95, 4.04, 23.16], [-2.84, 2.34, 23.43], [-0.95, 0.05, 25.65], [-2.84, 1.75, 25.92], [-0.91, 3.13, 28.39], [-2.84, 0.14, 28.79], [-1.12, 2.34, 31.1], [-2.81, 0.6, 31.36], [-8.52, 2.82, 6.74], [-10.41, 4.54, 6.95], [-8.52, 2.26, 9.21], [-10.41, 0.55, 9.43], [-8.52, 4.04, 12.25], [-10.41, 2.34, 12.52], [-8.52, 0.05, 14.75], [-10.41, 1.75, 15.02], [-8.52, 2.82, 17.71], [-10.41, 4.52, 17.97], [-8.52, 2.23, 20.2], [-10.41, 0.53, 20.47], [-8.52, 4.04, 23.16], [-10.41, 2.34, 23.43], [-8.52, 0.05, 25.65], [-10.41, 1.75, 25.92], [-8.53, 3.26, 28.11], [-10.38, 0.15, 28.94], [-8.53, 2.95, 31.81], [-10.64, 0.76, 31.69], [-4.26, 0.54, 44.46], [-5.68, 4.39, 42.38], [-4.26, 0.57, 40.2], [-5.68, 4.4, 38.05], [-4.25, 0.58, 35.85], [-5.66, 4.4, 33.81], [-7.1, 0.54, 44.46], [-8.52, 4.39, 42.38], [-7.1, 0.57, 40.2], [-8.52, 4.4, 38.05], [-7.1, 0.58, 35.88], [-8.53, 4.42, 33.82], [-5.68, 2.83, 44.46], [-7.1, 2.1, 42.38], [-5.68, 2.85, 40.2], [-7.1, 2.11, 38.05], [-5.68, 2.85, 35.89], [-7.11, 2.14, 33.73], [-9.94, 0.54, 44.46], [-0.0, 4.39, 42.38], [-9.94, 0.57, 40.2], [-0.01, 4.4, 38.05], [-9.95, 0.58, 35.88], [-0.03, 4.41, 33.82], [-8.52, 2.83, 44.46], [-9.94, 2.1, 42.38], [-8.52, 2.85, 40.2], [-9.94, 2.12, 38.05], [-8.52, 2.86, 35.92], [-9.93, 2.15, 33.74], [-1.42, 0.54, 44.46], [-2.84, 4.39, 42.38], [-1.43, 0.57, 40.2], [-2.84, 4.4, 38.04], [-1.44, 0.58, 35.86], [-2.84, 4.43, 33.75], [-0.0, 2.83, 44.46], [-1.42, 2.1, 42.38], [-0.01, 2.85, 40.2], [-1.43, 2.11, 38.05], [-0.01, 2.85, 35.89], [-1.39, 2.16, 33.73], [-2.84, 2.83, 44.46], [-4.26, 2.1, 42.38], [-2.84, 2.85, 40.2], [-4.26, 2.11, 38.05], [-2.84, 2.86, 35.85], [-4.3, 2.15, 33.73]], "relaxed_positions_A": [[-4.74, 2.82, 6.74], [-6.63, 4.54, 6.95], [-4.73, 2.26, 9.21], [-6.63, 0.55, 9.43], [-4.73, 4.04, 12.25], [-6.62, 2.34, 12.52], [-4.73, 0.05, 14.75], [-6.62, 1.75, 15.02], [-4.73, 2.82, 17.71], [-6.62, 4.52, 17.97], [-4.73, 2.23, 20.2], [-6.62, 0.53, 20.47], [-4.73, 4.04, 23.16], [-6.62, 2.34, 23.43], [-4.73, 0.05, 25.65], [-6.62, 1.75, 25.92], [-4.79, 3.05, 28.45], [-6.65, 0.1, 28.87], [-4.53, 2.38, 31.14], [-6.37, 0.78, 31.71], [-0.95, 2.82, 6.74], [-2.84, 4.54, 6.95], [-0.95, 2.26, 9.21], [-2.84, 0.55, 9.43], [-0.95, 4.04, 12.25], [-2.84, 2.34, 12.52], [-0.95, 0.05, 14.75], [-2.84, 1.75, 15.02], [-0.95, 2.82, 17.71], [-2.84, 4.52, 17.97], [-0.95, 2.23, 20.2], [-2.84, 0.53, 20.47], [-0.95, 4.04, 23.16], [-2.84, 2.34, 23.43], [-0.95, 0.05, 25.65], [-2.84, 1.75, 25.92], [-0.9, 3.04, 28.45], [-2.84, 0.08, 28.78], [-1.12, 2.37, 31.14], [-2.83, 0.66, 31.39], [-8.52, 2.82, 6.74], [-10.41, 4.54, 6.95], [-8.52, 2.26, 9.21], [-10.41, 0.55, 9.43], [-8.52, 4.04, 12.25], [-10.41, 2.34, 12.52], [-8.52, 0.05, 14.75], [-10.41, 1.75, 15.02], [-8.52, 2.82, 17.71], [-10.41, 4.52, 17.97], [-8.52, 2.23, 20.2], [-10.41, 0.53, 20.47], [-8.52, 4.04, 23.16], [-10.41, 2.34, 23.43], [-8.52, 0.05, 25.65], [-10.41, 1.75, 25.92], [-8.52, 3.23, 28.09], [-10.4, 0.1, 28.85], [-8.52, 2.97, 31.86], [-10.63, 0.76, 31.71], [-4.26, 0.58, 44.5], [-5.68, 4.43, 42.42], [-4.26, 0.6, 40.24], [-5.67, 4.44, 38.06], [-4.25, 0.62, 35.91], [-5.68, 4.45, 33.89], [-7.1, 0.58, 44.5], [-8.52, 4.43, 42.42], [-7.1, 0.6, 40.24], [-8.52, 4.44, 38.09], [-7.1, 0.61, 35.94], [-8.52, 4.43, 33.89], [-5.68, 2.87, 44.5], [-7.1, 2.14, 42.42], [-5.68, 2.89, 40.24], [-7.1, 2.15, 38.07], [-5.68, 2.88, 35.94], [-7.11, 2.17, 33.79], [-9.94, 0.58, 44.5], [-0.0, 4.43, 42.42], [-9.94, 0.6, 40.24], [-0.01, 4.44, 38.06], [-9.94, 0.61, 35.94], [-0.0, 4.45, 33.89], [-8.52, 2.87, 44.5], [-9.94, 2.14, 42.42], [-8.52, 2.89, 40.24], [-9.94, 2.15, 38.07], [-8.52, 2.89, 35.96], [-9.93, 2.18, 33.8], [-1.42, 0.58, 44.5], [-2.84, 4.43, 42.42], [-1.42, 0.6, 40.24], [-2.84, 4.43, 38.06], [-1.43, 0.62, 35.91], [-2.84, 4.47, 33.82], [-0.0, 2.87, 44.5], [-1.42, 2.14, 42.42], [-0.0, 2.89, 40.24], [-1.44, 2.16, 38.06], [-0.01, 2.88, 35.94], [-1.37, 2.18, 33.79], [-2.84, 2.87, 44.5], [-4.26, 2.14, 42.42], [-2.84, 2.89, 40.24], [-4.25, 2.16, 38.06], [-2.84, 2.89, 35.9], [-4.31, 2.18, 33.79]], "largest_force_eV_per_A": 0.039}, "notes_on_the_results": {"warnings": ["The calculated cell of GeSe differs in shape from its measured one by over 5%, so the fit and the strains may not be the real crystal's."]}, "run_times": ["structure search with the learned potential PET-MAD and D3 (108 atoms): 188 s on 16 vCPUs (AMD EPYC).", "r²SCAN+rVV10 potentials and edges of a bulk crystal in our DFT code (8 atoms): 7 s on 16 vCPUs (AMD EPYC).", "HSE06 band edges of a bulk crystal in our DFT code (8 atoms): 10 s on 16 vCPUs (AMD EPYC).", "r²SCAN+rVV10 relaxation of a slab in our DFT code, 3 runs (48 to 108 atoms): 50 to 564 s each on 16 vCPUs (Intel Xeon).", "r²SCAN+rVV10 single point of a slab in our DFT code (108 atoms): 161 s on 60 vCPUs (AMD EPYC).", "r²SCAN+rVV10 single point of a slab in our DFT code, 2 runs (48 to 60 atoms): 87 to 256 s each on 16 vCPUs (Intel Xeon)."]}